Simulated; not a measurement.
{"material": "amorphous SiO₂/largely crystalline HfO₂ with an oxide layer of 75% Ac and 25% Pm", "family": "dipole layers between amorphous silica and largely crystalline hafnia", "design": {"dopant": "Ac", "codopant": "Pm", "share": 25}, "added_cations_1e14_per_cm2": {"Ac": 5.44, "Pm": 1.81}, "method": "Learned potentials made this structure. NEP89 quenched the two films, and PET-MAD relaxed them, and then, with every mass set to 25 u, melted the middle of the stack at 5000 K, held it at 3200 K for 4.5 ps, cooled it to 1400 K in 9 ps and then to 100 K, and relaxed it. r²SCAN in our DFT code at 500 eV (PAW, Γ point, dipole correction) then relaxed it for up to 12 steps, towards 0.12 eV/Å. Atoms tagged 0 stayed where the potentials put them, and those tagged 2 moved as one body. The undoped stacks' and crystalline oxides' values were calculated beforehand in our DFT code, with the same PAW files. A threshold shift is the vacuum step of a blank, which is the same stack with a layer of HfO₂, less this stack's. The learned potential is poor for open 4f shells, so it melted La in place of Pm, and only the DFT relaxation tells the two apart. There Pm is trivalent, with its 4f electrons held in the core, so their levels are left out of the gap.", "check_against_measurements": "This method missed its check: for six elements, differences between mean shifts were 0.32 V off, where 0.25 was allowed and predicting no change gives 0.44. That supports a large change's direction, and not its size. The other quantities are unchecked. No measured shift was compared for Ac. No measured shift was compared for Pm.", "limits": "There is no silicon channel, gate metal or fixed charge, and the layer was put at the interface by hand. The potentials have no explicit long-range electrostatics. PET-MAD's energies favour large dipoles more than r²SCAN's do, so it probably exaggerates differences between layers. The slab's free faces can set its gap. The melt's height is fixed by an assumed volume for each oxide, which the added thickness mostly repeats.", "note": "This is one small glass. Its step scatters from glass to glass by 0.6 to 1.2 V, depending on the layer, so only the mean of many is a prediction. A state's shares are as our DFT code divides it among the atoms, and another division would give other shares.", "caution": "Some of these results are doubtful; see the notes after them.", "zero_of_the_shifts": "The blank only adds HfO₂ to HfO₂, which should shift nothing, yet its vacuum step lies 0.26 ± 0.05 V from that of the stack with no layer, for an unknown cause. So the zero of these shifts is unsure by about that much, and those from the blank were mostly more negative than the measured ones.", "threshold_shift_of_all_cells_V": {"mean": -0.536, "standard_error": 0.059, "cells": 127, "mean_from_the_stack_with_no_layer": -0.267}, "r2SCAN": {"vacuum_step_hafnia_less_silica_eV": -1.071, "slab_gap_eV": 3.342, "highest_filled_state_shares": {"O": 0.92, "Si": 0.0, "Hf": 0.0, "Ac": 0.03, "Pm": 0.04}, "lowest_empty_state_shares": {"O": 0.39, "Si": 0.0, "Hf": 0.61, "Ac": 0.0, "Pm": 0.0}, "threshold_shift_V": 0.524, "largest_force_left_eV_per_angstrom": 0.072, "dopants": {"Ac": {"effective_coordination_number": 5.14, "oxygen_bond_angstrom": 2.513, "share_of_its_oxygens_on_Si": 0.54, "share_of_its_oxygens_on_Hf": 0.38}, "Pm": {"effective_coordination_number": 5.3, "oxygen_bond_angstrom": 2.378, "share_of_its_oxygens_on_Si": 0.5, "share_of_its_oxygens_on_Hf": 0.25}}, "Si_O_Si_bridges": 41, "oxygens_on_one_Si": 14, "O_O_bonds": 0}, "structure_from_the_learned_potentials": {"cell_angstrom": [10.5, 10.5, 30.0], "elements": "O O Si Si O O O O O Si O O O Si Si Si O O Si O Si O O Si O Si O Si O O O O O O O Si Si O Si O Si Si Si O O O Si Si O Si O O O O Si O O Si O O O O O O Si O O O O O Si O Hf O O O O Hf Hf Hf O O O O O Hf O Hf O Hf O O O O Hf Hf O O Hf O O O Hf Hf Hf O O O O Hf O O Hf O O Hf Hf O O O O O O O O Hf O Hf O O O O Hf O O O Hf Hf O Hf O O Hf O Ac Pm O O Ac Ac O Pm O O O Ac Ac O Ac O O O O O", "tags": "01011100010100111110101100111011011000000010000101000001101110110101001122121222111121212111222212121112122211222112112212211112111212212221121211111111111111111111", "positions_angstrom": [[4.548, 9.423, 6.336], [9.514, 3.563, 9.551], [1.286, 8.733, 8.945], [1.68, 0.961, 9.82], [7.799, 8.604, 14.732], [3.317, 0.495, 10.102], [8.358, 1.677, 8.506], [8.595, 7.397, 7.799], [8.01, 4.345, 7.611], [3.79, 5.96, 10.17], [7.079, 8.586, 5.846], [6.999, 9.49, 12.138], [4.397, 6.359, 8.723], [4.321, 5.8, 7.226], [9.336, 8.714, 14.222], [5.275, 4.047, 14.624], [8.634, 8.432, 10.228], [9.674, 10.29, 14.131], [9.064, 4.545, 10.78], [0.946, 1.65, 8.488], [9.31, 7.314, 9.244], [2.76, 8.645, 8.257], [5.92, 1.257, 9.762], [8.065, 3.588, 15.671], [8.089, 6.135, 5.62], [7.242, 4.876, 6.267], [6.986, 6.937, 11.934], [4.374, 1.715, 9.786], [10.435, 7.938, 15.094], [6.336, 0.711, 5.364], [3.128, 7.219, 10.904], [2.69, 4.739, 10.02], [6.229, 2.314, 7.403], [6.579, 3.157, 15.059], [2.304, 4.193, 12.5], [0.662, 1.818, 6.877], [0.393, 9.435, 6.27], [3.767, 2.085, 8.338], [6.037, 2.273, 5.806], [2.039, 2.406, 6.301], [8.977, 3.139, 8.075], [6.831, 1.205, 8.404], [7.96, 8.274, 11.733], [0.237, 0.528, 5.971], [6.647, 10.227, 7.783], [4.456, 2.57, 5.665], [3.451, 2.866, 6.92], [3.976, 1.434, 14.437], [1.895, 8.942, 5.828], [2.637, 3.516, 11.119], [9.952, 2.892, 6.792], [6.951, 3.549, 5.294], [3.434, 4.455, 7.203], [9.718, 8.455, 5.677], [8.378, 7.651, 6.212], [4.12, 2.81, 10.926], [1.588, 2.227, 10.859], [3.227, 8.516, 6.683], [9.305, 8.024, 12.688], [10.098, 4.55, 11.977], [4.208, 3.004, 14.007], [3.613, 6.975, 6.356], [8.145, 3.246, 17.245], [5.07, 5.436, 11.025], [6.135, 9.835, 6.286], [8.992, 5.973, 10.019], [0.512, 7.299, 9.121], [2.408, 1.081, 14.474], [0.296, 9.447, 7.883], [5.799, 5.492, 6.66], [6.4, 5.409, 11.926], [1.189, 9.9, 10.124], [1.436, 0.137, 23.176], [5.271, 8.891, 22.697], [9.261, 3.608, 20.656], [0.067, 0.141, 24.649], [3.121, 10.296, 17.586], [9.273, 1.886, 24.276], [1.435, 7.137, 23.175], [9.273, 8.885, 24.279], [5.825, 9.401, 18.774], [6.142, 7.211, 20.815], [3.344, 8.57, 19.931], [9.174, 6.954, 20.829], [5.316, 7.14, 24.655], [7.755, 6.905, 19.325], [8.128, 0.136, 24.705], [5.122, 5.202, 20.493], [2.548, 1.887, 22.892], [10.445, 5.295, 20.508], [4.078, 3.485, 20.1], [4.652, 1.341, 15.921], [0.068, 7.14, 24.65], [8.127, 3.637, 24.703], [4.02, 8.886, 24.28], [6.684, 7.137, 23.181], [7.134, 0.162, 16.912], [0.02, 5.393, 22.692], [2.28, 10.424, 19.371], [7.796, 1.887, 22.893], [3.906, 0.43, 20.497], [1.551, 1.792, 19.089], [7.861, 3.536, 19.183], [1.435, 3.637, 23.176], [5.106, 9.08, 20.605], [8.127, 7.136, 24.706], [5.316, 0.139, 24.654], [7.796, 5.388, 22.892], [6.354, 1.93, 18.978], [5.228, 1.95, 20.629], [7.798, 8.886, 22.893], [5.316, 3.639, 24.655], [4.02, 5.386, 24.281], [8.312, 5.17, 15.476], [1.226, 3.693, 21.09], [4.021, 1.886, 24.282], [7.565, 0.187, 18.888], [9.012, 1.484, 19.378], [0.021, 8.891, 22.693], [5.27, 5.392, 22.698], [4.741, 4.89, 15.873], [0.067, 3.638, 24.648], [2.875, 3.638, 24.703], [2.028, 7.216, 17.016], [1.196, 3.76, 16.396], [0.141, 2.051, 20.538], [6.522, 5.188, 19.072], [6.685, 0.136, 23.182], [6.502, 0.153, 21.002], [6.506, 3.61, 21.064], [7.754, 7.402, 17.488], [2.876, 0.137, 24.704], [2.245, 7.121, 18.968], [0.02, 1.892, 22.69], [2.549, 8.887, 22.889], [0.855, 0.079, 21.013], [9.272, 5.387, 24.278], [6.684, 3.637, 23.181], [5.269, 1.892, 22.697], [5.074, 10.21, 17.018], [1.194, 7.1, 20.954], [2.875, 7.137, 24.702], [10.262, 8.678, 20.625], [2.548, 5.387, 22.891], [7.399, 0.577, 14.409], [1.112, 6.449, 12.545], [1.168, 5.385, 18.862], [7.505, 4.363, 11.354], [2.052, 9.123, 15.456], [4.319, 9.119, 11.999], [8.542, 9.062, 19.617], [10.476, 5.858, 16.523], [0.784, 5.458, 14.391], [0.91, 8.883, 18.982], [5.882, 5.096, 13.465], [0.768, 3.081, 14.119], [6.438, 6.895, 15.727], [9.038, 5.346, 18.886], [2.953, 3.76, 17.795], [2.673, 8.361, 13.361], [4.798, 8.798, 15.767], [3.866, 5.951, 19.144], [4.836, 0.465, 13.457], [8.974, 2.568, 14.8]]}, "structure_after_r2SCAN": {"cell_angstrom": [10.5, 10.5, 30.0], "elements": "O O Si Si O O O O O Si O O O Si Si Si O O Si O Si O O Si O Si O Si O O O O O O O Si Si O Si O Si Si Si O O O Si Si O Si O O O O Si O O Si O O O O O O Si O O O O O Si O Hf O O O O Hf Hf Hf O O O O O Hf O Hf O Hf O O O O Hf Hf O O Hf O O O Hf Hf Hf O O O O Hf O O Hf O O Hf Hf O O O O O O O O Hf O Hf O O O O Hf O O O Hf Hf O Hf O O Hf O Ac Pm O O Ac Ac O Pm O O O Ac Ac O Ac O O O O O", "tags": "01011100010100111110101100111011011000000010000101000001101110110101001122121222111121212111222212121112122211222112112212211112111212212221121211111111111111111111", "positions_angstrom": [[4.548, 9.423, 6.336], [9.552, 3.557, 9.535], [1.286, 8.733, 8.945], [1.689, 0.942, 9.816], [7.894, 8.519, 14.624], [3.317, 0.446, 10.046], [8.358, 1.677, 8.506], [8.595, 7.397, 7.799], [8.01, 4.345, 7.611], [3.841, 5.864, 10.164], [7.079, 8.586, 5.846], [7.153, 9.494, 12.115], [4.397, 6.359, 8.723], [4.321, 5.8, 7.226], [9.446, 8.579, 14.182], [5.387, 3.993, 14.553], [8.674, 8.427, 10.203], [9.895, 10.126, 14.151], [9.15, 4.576, 10.757], [0.946, 1.65, 8.488], [9.326, 7.305, 9.232], [2.76, 8.645, 8.257], [5.925, 1.237, 9.752], [8.222, 3.536, 15.554], [8.089, 6.135, 5.62], [7.242, 4.876, 6.267], [7.008, 6.942, 11.89], [4.374, 1.671, 9.78], [10.494, 7.734, 15.048], [6.336, 0.711, 5.364], [3.143, 7.066, 10.948], [2.791, 4.625, 9.907], [6.229, 2.314, 7.403], [6.744, 3.139, 14.884], [2.412, 4.256, 12.418], [0.662, 1.818, 6.877], [0.393, 9.435, 6.27], [3.767, 2.085, 8.338], [6.037, 2.273, 5.806], [2.039, 2.406, 6.301], [8.977, 3.139, 8.075], [6.831, 1.205, 8.404], [8.055, 8.238, 11.72], [0.237, 0.528, 5.971], [6.647, 10.227, 7.783], [4.456, 2.57, 5.665], [3.451, 2.866, 6.92], [4.14, 1.382, 14.318], [1.895, 8.942, 5.828], [2.682, 3.486, 11.079], [9.952, 2.892, 6.792], [6.951, 3.549, 5.294], [3.434, 4.455, 7.203], [9.718, 8.455, 5.677], [8.378, 7.651, 6.212], [4.144, 2.731, 10.949], [1.611, 2.204, 10.859], [3.227, 8.516, 6.683], [9.422, 7.92, 12.62], [10.247, 4.677, 11.884], [4.294, 2.977, 13.94], [3.613, 6.975, 6.356], [8.228, 3.198, 17.135], [5.181, 5.346, 10.934], [6.135, 9.835, 6.286], [8.939, 5.948, 9.931], [0.512, 7.299, 9.121], [2.577, 1.026, 14.424], [0.296, 9.447, 7.883], [5.799, 5.492, 6.66], [6.476, 5.387, 11.886], [1.164, 9.897, 10.118], [1.556, 0.113, 23.075], [5.391, 8.867, 22.596], [9.409, 3.572, 20.542], [0.188, 0.116, 24.548], [3.29, 10.275, 17.487], [9.393, 1.862, 24.175], [1.555, 7.113, 23.074], [9.393, 8.861, 24.178], [5.973, 9.366, 18.674], [6.292, 7.188, 20.74], [3.485, 8.553, 19.844], [9.335, 6.93, 20.727], [5.436, 7.116, 24.554], [7.915, 6.884, 19.231], [8.248, 0.112, 24.603], [5.276, 5.184, 20.382], [2.668, 1.863, 22.791], [10.576, 5.264, 20.398], [4.241, 3.464, 20.013], [4.906, 1.25, 15.759], [0.189, 7.116, 24.548], [8.248, 3.613, 24.602], [4.14, 8.861, 24.179], [6.805, 7.113, 23.08], [7.287, 0.097, 16.804], [0.141, 5.368, 22.59], [2.446, 10.395, 19.264], [7.916, 1.863, 22.792], [4.06, 0.411, 20.393], [1.7, 1.751, 18.997], [8.007, 3.508, 19.059], [1.556, 3.613, 23.074], [5.255, 9.062, 20.492], [8.247, 7.112, 24.604], [5.436, 0.115, 24.552], [7.917, 5.364, 22.791], [6.513, 1.886, 18.886], [5.386, 1.926, 20.523], [7.919, 8.862, 22.792], [5.437, 3.615, 24.554], [4.14, 5.362, 24.18], [8.532, 5.111, 15.406], [1.36, 3.663, 20.995], [4.141, 1.862, 24.181], [7.719, 0.153, 18.747], [9.171, 1.45, 19.261], [0.141, 8.867, 22.591], [5.39, 5.368, 22.596], [4.882, 4.787, 15.842], [0.188, 3.614, 24.546], [2.995, 3.614, 24.602], [2.132, 7.174, 16.948], [1.218, 3.691, 16.414], [0.284, 2.013, 20.419], [6.669, 5.168, 18.969], [6.805, 0.112, 23.08], [6.637, 0.129, 20.929], [6.657, 3.582, 20.975], [7.944, 7.411, 17.423], [2.996, 0.112, 24.602], [2.376, 7.103, 18.876], [0.141, 1.868, 22.589], [2.669, 8.863, 22.788], [1.011, 0.051, 20.929], [9.392, 5.363, 24.176], [6.804, 3.613, 23.08], [5.389, 1.868, 22.596], [5.23, 10.126, 16.872], [1.339, 7.087, 20.87], [2.995, 7.112, 24.601], [10.41, 8.669, 20.516], [2.668, 5.363, 22.79], [7.548, 0.53, 14.259], [1.274, 6.414, 12.604], [1.292, 5.381, 18.773], [7.623, 4.344, 11.4], [2.003, 9.156, 15.415], [4.429, 8.994, 12.035], [8.688, 9.05, 19.553], [10.661, 5.771, 16.434], [1.045, 5.373, 14.426], [1.053, 8.877, 18.875], [5.927, 5.106, 13.417], [0.945, 3.036, 14.085], [6.584, 6.796, 15.672], [9.181, 5.311, 18.783], [3.047, 3.75, 17.731], [2.683, 8.284, 13.353], [4.96, 8.742, 15.612], [3.998, 5.941, 19.084], [4.974, 0.476, 13.272], [9.13, 2.493, 14.718]]}, "notes_on_the_results": {"known_limit": "Where our DFT code holds a lanthanide's 4f shell in the core, it uses pslibrary's PAW files with an added f projector. That projector was set by agreement with VASP, so a repeat in VASP isn't wholly independent. "}, "run_times": ["melt and quench of 2 cells with the learned potential PET-MAD, 64 runs (164 atoms): 2,032 to 6,404 s each on 4 vCPUs (AMD EPYC, Intel Xeon).", "r²SCAN relaxation in our DFT code, 127 runs (164 atoms): 385 to 2,608 s each on 16 vCPUs (AMD EPYC, Intel Xeon).", "HSE06 single point in our DFT code, 4 runs (164 atoms): 927 to 1,540 s each on 16 vCPUs (AMD EPYC)."]}